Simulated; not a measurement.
{"formula": "Zr2Ti3Al", "space_group": "P-62c", "property": "optical response and colour of a metal", "method": {"name": "r²SCAN", "program": "dft", "known_error": "In our tests on 21 metals, its reflectance near 633 nm missed the measured one by 4 percentage points in the median, but by 19 to 28 in copper, TiN and AuAl₂, and in an earlier test by 38 in VN."}, "notes": ["The spectrum is that of independent particles, without local fields or spin–orbit coupling. The free electrons' damping isn't calculated, but taken as 0.1 eV. The transitions between bands are smeared by 0.1 eV, and their lifetimes, which would smooth peaks and dips, are left out.", "A reflectance is a flat surface's at normal incidence, and the colour is that of its mirror reflection in daylight. They and ε are means over polarisations. The film is free-standing and has that mean ε, and the sunlight is AM1.5G. The sphere is far smaller than the wavelength, and a value for a range is a mean over photon energy.", "The lowest plasmon is taken as the first energy at which ε₁ rises through zero with an ε₂ under 2, or under 5 if that zero is sharp. The strongest peak of energy loss can lie far higher. Over 8 eV ε₁ often grazes zero, so the plasmon can be many eV wide, and another zero could have counted. Its energy hasn't been tested against measurement."], "structure": {"cell": {"a": 5.307, "c": 9.366}, "sites": [["Zr", "4f", "1/3", "2/3", 0.0294], ["Ti", "6h", 0.3385, 0.0803, 0.25], ["Al", "2a", 0, 0, 0]], "relaxed_in": "r²SCAN", "starting_structure": "a guess, made by putting other elements into another crystal's structure, and relaxing or resizing it with learned potentials"}, "values": {"unscreened_plasma_energy_of_free_electrons_eV": 2.11, "least_unscreened_plasma_energy_over_polarisations_eV": 1.77, "polarisation_of_plasmon_and_onset": "across c", "lowest_plasmon_eV": 16.53, "interband_onset_eV": null, "reflectance_percent": {"450 nm": 56, "550 nm": 57, "633 nm": 57, "650 nm": 57}, "permittivity_at_633_nm": {"ε1": 3.6, "ε2": 28}, "interband_ε2": {"0.5 eV": 66, "0.75 eV": 35, "1 eV": 32, "1.25 eV": 30, "1.5 eV": 32, "2 eV": 28, "3 eV": 18, "5 eV": 7.7}, "colour_CIELAB": {"L*": 80, "a*": -1, "b*": 1, "C*": 1}, "sunlight_absorbed_by_an_opaque_piece_percent": 42, "daylight_through_a_10_nm_film_percent": 17, "width_of_hyperbolic_range_eV": 0.0, "absorption_of_a_small_sphere_in_water_um2_per_um3": {"400 to 700 nm": 12, "700 to 1350 nm": 4.1}, "mean_interband_ε2_from_800_to_2500_nm": 36}, "ground_state": {"method": "r²SCAN", "program": "dft", "energy_above_hull_meV_per_atom": 27, "magnetic_order": "none"}, "notes_on_the_results": {"notes": ["The free electrons' plasma energy is 2.11 eV (2.3 across c and 1.8 along c). The plasmon is given for light polarised across c, where the crystal conducts best. That polarisation's ε₁ first rises through zero at 0.68 eV, but with an ε₂ of 36 that is too damped to count as a plasmon. The lowest zero that is sharp, or has little loss, is the plasmon at 16.53 eV.", "For light polarised across c, the ε₂ of the transitions between bands is already over 1 at 0.3 eV, the lowest energy that is looked at, so no onset is given. A clear window, in which it stays under 1 just above the plasmon, is looked for only where the plasmon lies under 5 eV.", "The absorption of a small sphere of it in water has no strong, clear peak between 0.5 and 5 eV, but rises to 71 μm² per μm³ by 5 eV. The sphere's plasmon needs ε₁ near −3.5 and a small ε₂.", "From 6.63 eV to 6.97 eV, ε₁ is negative for one polarisation and positive for another, and that is the widest of several such stretches. But to count as hyperbolic it has to be larger in size than ε₂ in both, and no such range is 0.05 eV wide. Within that stretch it comes nearest at 6.80 eV, where ε is −1.6 + 3.8i across c and 0.67 + 4.4i along c."]}, "run_times": {"this_property": ["r²SCAN single point with independent-particle optics (12 atoms, 320 k-points, 181 bands, k·p interpolation between the k-points): 98 s on 4 vCPUs (AMD EPYC)."]}}